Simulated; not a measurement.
{"formula": "SrCa3Sn4O12", "space_group": "Pm", "property": "Seebeck coefficient against doping and temperature", "of": {"carriers": "holes"}, "method": {"name": "Boltzmann equation at a constant relaxation time, on HSE06's bands with spin–orbit coupling, as our own script fitted them to its levels and r²SCAN's", "program": "The DFT code and BoltzTraP2 26.3.1", "known_error": "In our only tests with gaps over 1 eV in r²SCAN, on three oxides and TiCoSb, whose gaps reach 2.2 eV, it fell short of all 14 measured coefficients, typically by a third."}, "notes": ["BoltzTraP2 interpolated the bands from 196 k-points that symmetry leaves distinct, and misses further points near the edges by about 2 meV.", "Each mass is that of one parabolic band with as many holes and the same conductivity or Seebeck coefficient.", "The values without an axis are for grains of all orientations side by side. In so low a symmetry the axes are the conductivity's principal ones, which are found anew at each doping and temperature.", "While one sign of carrier conducts, the coefficient depends on how the relaxation time changes with energy, and not on its length. The second set of values has scattering in proportion to the density of states, which in doped crystals missed measurements by more, nearly always falling short, and sometimes had the wrong sign.", "Doping only moves the Fermi level in the static crystal's bands, which is crude at 10²¹ per cm³. Phonon drag and polarons are left out, and whether the crystal can be so doped or so heated isn't calculated.", "The remaining notes are on the crystal's structure and ground state.", "The gap in r²SCAN is typically 20 to 30% too narrow, by our tests."], "caution": "Some of these results are doubtful; see the notes after them.", "values": {"net_doping_per_cm3": [1e+18, 1e+19, 1e+20, 1e+21], "seebeck_coefficient_microvolt_per_K": {"300 K": [683, 485, 292, 127], "600 K": [787, 589, 391, 203], "900 K": [851, 652, 455, 261]}, "seebeck_coefficient_with_scattering_by_density_of_states_microvolt_per_K": {"300 K": [601, 403, 212, 58], "600 K": [706, 508, 311, 124], "900 K": [771, 572, 375, 181]}, "seebeck_coefficient_by_axis_microvolt_per_K": {"best conducting": {"300 K": [676, 478, 286, 128], "600 K": [780, 582, 384, 195], "900 K": [835, 636, 438, 244]}, "second": {"300 K": [680, 482, 289, 123], "600 K": [792, 594, 396, 211], "900 K": [865, 667, 469, 278]}, "third": {"300 K": [699, 501, 306, 132], "600 K": [792, 594, 396, 206], "900 K": [856, 658, 460, 267]}}, "conductivity_over_relaxation_time_1e18_per_ohm_m_s": {"300 K": [0.008, 0.08, 0.79, 7.1], "600 K": [0.0054, 0.053, 0.53, 4.7], "900 K": [0.0035, 0.035, 0.35, 3.3]}, "conductivity_over_relaxation_time_by_axis_1e18_per_ohm_m_s": {"best conducting": {"300 K": [0.01, 0.1, 1.0, 9.0], "600 K": [0.0067, 0.067, 0.67, 5.9], "900 K": [0.0042, 0.042, 0.42, 3.8]}, "second": {"300 K": [0.0073, 0.073, 0.72, 6.4], "600 K": [0.0048, 0.048, 0.48, 4.2], "900 K": [0.0033, 0.033, 0.33, 3.1]}, "third": {"300 K": [0.0061, 0.061, 0.62, 6.0], "600 K": [0.0045, 0.045, 0.44, 4.0], "900 K": [0.003, 0.03, 0.3, 2.8]}}, "fermi_level_below_the_valence_band_top_eV": {"300 K": [-0.14, -0.08, -0.01, 0.07], "600 K": [-0.35, -0.23, -0.11, 0.02], "900 K": [-0.6, -0.42, -0.24, -0.05]}, "conductivity_mass_in_electron_masses": {"300 K": [3.5, 3.5, 3.6, 4.0], "600 K": [5.3, 5.3, 5.3, 6.0], "900 K": [8.0, 8.0, 8.0, 8.7]}, "seebeck_mass_in_electron_masses": {"300 K": [4.3, 4.4, 4.4, 4.9], "600 K": [4.8, 4.9, 4.9, 4.9], "900 K": [5.3, 5.3, 5.3, 5.4]}, "highest_power_factor_over_relaxation_time_1e10_W_per_m_K2_s": {"300 K": 12, "600 K": 19, "900 K": 22}, "doping_at_that_power_factor_per_cm3": {"300 K": 8e+20, "600 K": 1e+21, "900 K": 1e+21}, "seebeck_coefficient_at_that_power_factor_microvolt_per_K": {"300 K": 142, "600 K": 203, "900 K": 261}, "gap_of_these_bands_eV": 3.98}, "structure": {"cell": {"a": 5.567, "b": 7.949, "c": 5.7, "beta": 90.04}, "sites": [["Sr", "1a", -0.0007, 0, 0.0026], ["Ca", "1a", 0.474, 0, 0.4919], ["Ca", "1b", 0.5001, 0.5, 0.5897], ["Ca", "1b", 0.9777, 0.5, 0.0977], ["Sn", "2c", 0.4888, 0.2528, 0.0423], ["Sn", "2c", 0.9898, 0.252, 0.5448], ["O", "1a", 0.5668, 0, 0.0809], ["O", "1a", 0.8897, 0, 0.561], ["O", "1b", 0.0889, 0.5, 0.5109], ["O", "1b", 0.3877, 0.5, 1.0008], ["O", "2c", 0.1962, 0.2086, 0.2527], ["O", "2c", 0.2927, 0.1997, 0.7427], ["O", "2c", 0.6938, 0.305, 0.3367], ["O", "2c", 0.7903, 0.3024, 0.8414]], "relaxed_in": "r²SCAN", "starting_structure": "a calculated one from the Materials Project"}, "ground_state": {"method": "r²SCAN", "program": "dft", "energy_above_hull_meV_per_atom": 8, "magnetic_order": "none"}, "notes_on_the_results": {"notes": ["The bands are r²SCAN's, corrected by a fit to HSE06's own levels at 52 k-points. Near the edges the fit misses a point that is left out of it by about 8 meV, on average.", "The bands have a gap of 3.98 eV, against a gap of 3.05 eV in r²SCAN with spin–orbit coupling.", "Within 0.3 eV of their top, the valence bands have maxima at the zone-boundary point k = (0.5, 0, −0.5) (one valley), at the zone-boundary point k = (0.5, 0, −0.5) (one valley, 0.05 eV lower), at Γ (one valley, 0.12 eV lower), at the zone-boundary point k = (0.5, 0, −0.5) (one valley, 0.18 eV lower) and further off at other points. Here k is in the reciprocal axes of the conventional cell. Near the valence band's top the fit misses one of HSE06's own levels by 36 meV, so a valley there may be only the fit's, and the holes' masses and coefficients may be well off. Valleys with a barrier of under 15 meV between them count as one.", "The highest power factor is sought among the dopings of 10¹⁷ to 10²¹ per cm³ that give the coefficient the carriers' own sign, and leave the Fermi level within 0.5 eV of the gap. At 600 and 900 K it is still rising at one of those limits."]}, "run_times": {"this_property": ["r²SCAN+SOC single point with band energies, 5 runs (20 atoms, 36 k-points): from 40 s (bands at 10 k-points) to 1.9 min (bands at 69 k-points) on 16 vCPUs (Intel Xeon), summing to 6.0 min.", "Gaussian-process model of a hybrid's correction to the bands, 4 runs: 2 s each on 4 vCPUs (Intel Xeon), summing to 8 s.", "HSE06+SOC single point with band energies, 6 runs (20 atoms, 3×3×3 k-mesh, light settings): from 2.7 min (bands at 6 k-points) to 4.0 min (bands at 9 k-points) on 32 vCPUs (Intel Xeon), summing to 21 min.", "BoltzTraP2, band interpolation and Boltzmann transport (20 atoms, 40 bands, 196 irreducible k-points): 11 s on 4 vCPUs (Intel Xeon).", "BoltzTraP2, band interpolation and search for valleys (20 atoms, 40 bands, 196 irreducible k-points): 4 s on 4 vCPUs (Intel Xeon).", "Together these used 13 vCPU-hours."]}}